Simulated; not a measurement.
{"formula": "LaNb7O12", "space_group": "P2_1/c", "property": "elastic stiffness", "method": {"name": "r²SCAN, from the stresses under strains of about 1% with the atoms relaxed, at 0 K", "program": "dft", "known_error": "In our tests of r²SCAN on semiconductors and insulators without moments, the bulk modulus was typically 6% from the measured one (167 crystals), and the shear modulus 4%, mostly too high (57)."}, "notes": ["The constants are the independent ones, in Voigt's notation, with x along a and y in the plane of a and b.", "The first three moduli are a polycrystal's, as Hill's means of Reuss's and Voigt's bounds, and they give the sound speeds and the Debye temperature. The hydrostatic bulk modulus is a single crystal's, in the limit of zero pressure. The minimum conductivity is Cahill's estimate of what vibrations alone would carry in the same solid fully disordered, at high temperature, and isn't the crystal's.", "An elastically stable crystal can still have unstable vibrations."], "values": {"bulk_modulus_GPa": 181, "shear_modulus_GPa": 95.7, "young_modulus_GPa": 244, "poisson_ratio": 0.27, "elastically_stable": true, "elastic_constants_GPa": {"C11": 345, "C12": 112, "C13": 121, "C22": 243, "C23": 140, "C33": 308, "C44": 117, "C55": 96.1, "C66": 101, "C15": -3.5, "C25": 9.9, "C35": 3.6, "C46": 3.8}, "density_g_per_cm3": 6.53, "hydrostatic_bulk_modulus_GPa": 179, "bulk_modulus_bounds_GPa": [179, 182], "shear_modulus_bounds_GPa": [93.5, 97.9], "universal_anisotropy_index": 0.25, "bulk_over_shear_modulus": 1.89, "young_moduli_along_x_y_z_GPa": [279, 168, 217], "linear_compressibilities_along_x_y_z_per_TPa": [1.54, 2.56, 1.49], "longitudinal_sound_speed_km_per_s": 6.87, "transverse_sound_speed_km_per_s": 3.83, "mean_sound_speed_km_per_s": 4.26, "debye_temperature_K": 547, "minimum_lattice_thermal_conductivity_W_per_m_K": 1.5}, "structure": {"cell": {"a": 10.797, "b": 9.226, "c": 10.341, "beta": 104.35}, "sites": [["La", "4e", 0.3335, 0.017, 0.0508], ["Nb", "4e", -0.0001, 0.1146, 0.8398], ["Nb", "4e", 0.1489, 0.6273, 0.9613], ["Nb", "4e", 0.1553, 0.1254, 0.6176], ["Nb", "4e", 0.2799, 0.1159, 0.4075], ["Nb", "4e", 0.2824, 0.6235, 0.2324], ["Nb", "4e", 0.4118, 0.6343, 0.0319], ["Nb", "4e", 0.419, 0.1192, 0.6846], ["O", "2a", 0, 0, 0], ["O", "2c", 0, 0, 0.5], ["O", "4e", 0.0043, 0.2323, 0.6839], ["O", "4e", 0.1363, 0.741, 0.621], ["O", "4e", 0.1388, 0.5056, 0.7839], ["O", "4e", 0.1508, 0.0089, 0.7937], ["O", "4e", 0.1508, 0.236, 0.9541], ["O", "4e", 0.2809, 0.7291, 0.4208], ["O", "4e", 0.2912, 0.2313, 0.2206], ["O", "4e", 0.4139, 0.7304, 0.6873], ["O", "4e", 0.4238, 0.2491, 0.0186], ["O", "4e", 0.4292, 0.502, 0.3562], ["O", "4e", 0.4309, 0.5007, 0.8621]], "relaxed_in": "r²SCAN", "starting_structure": "a calculated one from the Materials Project"}, "ground_state": {"method": "r²SCAN", "program": "dft", "energy_above_hull_meV_per_atom": 0, "magnetic_order": "none"}, "notes_on_the_results": {"notes": ["The remaining notes are on the crystal's structure and ground state.", "At its size, the gap in r²SCAN is typically 20 to 40% too narrow, by our tests, and can be under half the real one."]}, "run_times": {"this_property": ["r²SCAN relaxation in a fixed cell for the elastic constants, 9 runs (80 atoms, 60 k-points): from 2.8 min to 6.7 min (both of those: 6 steps) on 16 vCPUs (AMD EPYC), summing to 44 min.", "r²SCAN single point for the elastic constants (80 atoms, 60 k-points): 4.0 min on 4 vCPUs (Intel Xeon 6975P-C).", "Together these used 12 vCPU-hours."]}}